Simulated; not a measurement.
{"formula": "Sc2Zr2BiSb", "space_group": "I4mm", "property": "Bader charges", "method": {"name": "r²SCAN, with Bader's analysis of the density", "program": "our DFT code", "known_error": "In our tests on over 100 crystals, our DFT code's and VASP's mean charges of an element differed by 0.01 e in the median, and by about 0.3 e at most, in perchlorates, where our DFT code's match a calculation with all the electrons."}, "notes": ["A Bader charge is not an oxidation state: in a salt it's usually smaller, and in an alloy it also counts how the atoms share the space.", "Our own script averages the atoms' charges, and gives any maximum of the density on a bond between two like atoms of a non-metal or metalloid to those atoms.", "Electrons between the atoms, as in an electride, count as an atom's unless the density has a maximum there.", "The values leave out spin–orbit coupling."], "structure": {"cell": {"a": 4.206, "c": 16.06}, "sites": [["Sc", "2a", 0, 0, 0], ["Sc", "2a", 0, 0, 0.3457], ["Zr", "4b", 0, 0.5, 0.1681], ["Bi", "2a", 0, 0, 0.8132], ["Sb", "2a", 0, 0, 0.5296]], "relaxed_in": "r²SCAN", "starting_structure": "a calculated one from the Open Quantum Materials Database"}, "values": {"mean_charges_e": {"Sc": 1.4, "Zr": 0.5, "Bi": -1.85, "Sb": -1.96}, "mean_basin_volumes_Å3": {"Sc": 13.5, "Zr": 20.2, "Bi": 37.9, "Sb": 36.7}}, "ground_state": {"method": "r²SCAN", "program": "our DFT code", "energy_above_hull_meV_per_atom": 11, "magnetic_order": "none"}, "run_times": {"this_property": ["Our DFT code, r²SCAN single point with Bader charges (6 atoms, 576 k-points): 19 s on 4 vCPUs (AMD EPYC)."]}}